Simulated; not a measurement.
{"material": "amorphous SiO₂/largely crystalline HfO₂ with an oxide layer of 50% Ca and 50% Y", "family": "dipole layers between amorphous silica and largely crystalline hafnia", "design": {"dopant": "Ca", "codopant": "Y", "share": 50}, "added_cations_1e14_per_cm2": {"Ca": 3.63, "Y": 3.63}, "method": "Learned potentials made this structure. NEP89 quenched the two films, and PET-MAD relaxed them, and then, with every mass set to 25 u, melted the middle of the stack at 5000 K, held it at 3200 K for 4.5 ps, cooled it to 1400 K in 9 ps and then to 100 K, and relaxed it. r²SCAN at 500 eV (PAW, Γ point, dipole correction) then relaxed it for up to 12 steps, towards 0.12 eV/Å. Atoms tagged 0 stayed where the potentials put them, and those tagged 2 moved as one body. The undoped stacks' and crystalline oxides' values were calculated beforehand in the DFT code, with the same PAW files. A threshold shift is the vacuum step of a blank, which is the same stack with a layer of HfO₂, less this stack's.", "check_against_measurements": "This method missed its check: for six elements, differences between mean shifts were 0.32 V off, where 0.25 was allowed and predicting no change gives 0.44. That supports a large change's direction, and not its size. The other quantities are unchecked. No measured shift was compared for Ca. Measured with Y alone, in other stacks: −0.14 V for 0.1 nm of its oxide, and −0.22 V for 0.7 nm (Zheng et al., IEEE Transactions on Electron Devices, 2022).", "limits": "There is no silicon channel, gate metal or fixed charge, and the layer was put at the interface by hand. The potentials have no explicit long-range electrostatics. PET-MAD's energies favour large dipoles more than r²SCAN's do, so it probably exaggerates differences between layers. The slab's free faces can set its gap. The melt's height is fixed by an assumed volume for each oxide, which the added thickness mostly repeats.", "note": "This is one small glass. Its step scatters from glass to glass by 0.6 to 1.2 V, depending on the layer, so only the mean of many is a prediction. A state's shares are as the DFT code divides it among the atoms, and another division would give other shares.", "zero_of_the_shifts": "The blank only adds HfO₂ to HfO₂, which should shift nothing, yet its vacuum step lies 0.26 ± 0.05 V from that of the stack with no layer, for an unknown cause. So the zero of these shifts is unsure by about that much, and those from the blank were mostly more negative than the measured ones.", "threshold_shift_of_all_cells_V": {"mean": -0.735, "standard_error": 0.08, "cells": 128, "mean_from_the_stack_with_no_layer": -0.47}, "r2SCAN": {"vacuum_step_hafnia_less_silica_eV": -1.629, "slab_gap_eV": 1.695, "highest_filled_state_shares": {"O": 0.95, "Si": 0.05, "Hf": 0.0, "Y": 0.0, "Ca": 0.0}, "lowest_empty_state_shares": {"O": 0.39, "Si": 0.0, "Hf": 0.61, "Y": 0.0, "Ca": 0.0}, "threshold_shift_V": 0.233, "largest_force_left_eV_per_angstrom": 0.067, "dopants": {"Ca": {"effective_coordination_number": 5.24, "oxygen_bond_angstrom": 2.382, "share_of_its_oxygens_on_Si": 0.43, "share_of_its_oxygens_on_Hf": 0.57}, "Y": {"effective_coordination_number": 4.45, "oxygen_bond_angstrom": 2.228, "share_of_its_oxygens_on_Si": 0.56, "share_of_its_oxygens_on_Hf": 0.44}}, "Si_O_Si_bridges": 43, "oxygens_on_one_Si": 10, "O_O_bonds": 0}, "structure_from_the_learned_potentials": {"cell_angstrom": [10.5, 10.5, 29.0], "elements": "O O Si O Si O O O O O Si Si O O O O O O O Si O O Si O O O O O Si O O O O Si O Si O Si O O Si O O O Si O O O Si O Si Si Si Si Si O O O O O O O O O Si Si Si Si O Si O Si O O O Hf O O O O O O O Hf Hf O O O O O Hf Hf O O O O O O Hf Hf O O Hf O Hf O O Hf Hf O Hf Hf O O Hf O Hf O O Hf O O O O O O Hf O Hf O O Hf O O O Hf O Hf Hf O O Hf Hf O O Y O O O O Y Ca Ca Y O O O O Y Ca O Ca", "tags": "111011001000011111000100110010101011101010011011010000000011000001111111212212121112222111212211112111111221122112221222212122221122111211222112111111111111111111", "positions_angstrom": [[1.725, 3.701, 12.039], [10.243, 4.17, 9.351], [2.316, 0.448, 9.453], [2.556, 7.418, 8.724], [2.332, 2.287, 11.591], [5.91, 7.902, 17.282], [2.048, 0.667, 7.897], [3.734, 3.728, 5.963], [1.568, 9.578, 9.873], [0.396, 8.59, 7.679], [4.088, 7.032, 8.374], [5.14, 9.681, 6.844], [4.251, 5.845, 7.286], [3.995, 2.478, 11.45], [5.198, 0.298, 12.276], [8.966, 5.839, 11.095], [0.174, 7.349, 9.865], [0.879, 6.198, 12.066], [7.866, 5.01, 7.574], [4.957, 4.532, 6.648], [5.914, 10.472, 8.046], [8.139, 0.032, 9.541], [1.022, 4.642, 8.537], [4.654, 8.32, 7.584], [7.429, 4.006, 12.302], [6.502, 8.756, 10.234], [7.579, 8.41, 7.875], [7.849, 2.363, 8.314], [1.294, 0.135, 13.731], [9.134, 9.117, 5.802], [8.773, 2.029, 10.987], [1.551, 3.405, 7.625], [7.031, 4.367, 9.896], [1.189, 8.236, 9.027], [7.076, 9.224, 13.414], [10.118, 6.946, 11.322], [4.882, 8.242, 12.221], [7.139, 3.821, 8.394], [3.336, 5.738, 12.283], [9.204, 5.132, 5.431], [2.061, 5.23, 11.432], [6.347, 9.361, 5.769], [3.873, 10.435, 6.171], [2.134, 5.072, 9.792], [5.5, 9.463, 13.166], [7.524, 7.031, 5.688], [9.645, 3.261, 13.456], [1.729, 1.747, 10.204], [2.306, 0.413, 6.313], [3.892, 0.356, 9.922], [7.704, 5.474, 6.026], [7.001, 9.549, 8.869], [0.225, 5.644, 5.819], [2.143, 3.384, 6.083], [7.676, 8.526, 6.25], [5.615, 3.677, 7.865], [6.231, 4.824, 5.619], [2.024, 1.841, 5.58], [4.827, 6.82, 9.781], [2.1, 1.161, 12.695], [0.423, 7.21, 5.363], [0.58, 5.734, 7.413], [1.295, 9.807, 5.648], [1.266, 4.502, 5.254], [0.193, 8.676, 6.088], [5.638, 7.545, 10.966], [7.55, 5.182, 11.173], [7.78, 1.62, 9.757], [6.451, 6.294, 11.632], [8.498, 2.736, 12.472], [6.245, 1.654, 10.317], [4.856, 1.149, 10.966], [9.182, 6.875, 21.911], [8.767, 2.629, 18.775], [7.433, 9.628, 23.684], [5.685, 8.339, 23.305], [2.184, 0.824, 17.964], [2.187, 4.355, 21.721], [5.573, 0.062, 18.054], [3.936, 1.945, 23.743], [3.961, 5.989, 15.751], [7.447, 0.176, 20.045], [0.727, 3.313, 19.106], [9.189, 3.096, 23.309], [0.434, 0.511, 22.21], [5.69, 4.347, 21.724], [0.438, 1.945, 23.738], [4.067, 0.299, 20.107], [0.281, 0.313, 20.052], [10.216, 2.582, 16.381], [9.183, 8.34, 23.303], [7.39, 6.751, 18.044], [3.93, 9.629, 23.679], [7.434, 7.187, 23.731], [9.2, 0.165, 17.988], [0.178, 8.289, 18.752], [3.961, 5.574, 20.138], [7.422, 5.294, 19.9], [7.434, 5.756, 22.205], [7.369, 1.243, 18.273], [4.085, 8.154, 19.272], [6.28, 3.881, 15.085], [5.638, 9.29, 19.609], [5.948, 2.553, 18.984], [9.296, 9.476, 19.595], [3.932, 7.189, 23.731], [3.934, 4.384, 23.677], [2.14, 4.778, 19.522], [0.208, 1.646, 18.032], [0.43, 9.63, 23.675], [3.933, 5.758, 22.205], [4.601, 3.951, 16.018], [5.678, 5.368, 17.824], [7.438, 1.943, 23.746], [3.935, 0.511, 22.217], [0.436, 4.386, 23.672], [3.987, 7.077, 17.473], [5.688, 9.598, 21.726], [2.185, 6.878, 21.907], [5.689, 3.093, 23.311], [2.187, 1.625, 21.923], [4.908, 9.547, 14.65], [5.684, 6.871, 21.914], [7.489, 8.147, 19.476], [2.182, 9.601, 21.721], [9.187, 4.35, 21.721], [2.187, 3.097, 23.307], [5.688, 1.622, 21.93], [4.053, 1.581, 18.502], [7.743, 1.582, 13.305], [9.185, 1.626, 21.925], [7.436, 0.508, 22.218], [0.37, 5.628, 20.138], [8.669, 7.7, 16.822], [9.216, 5.48, 17.916], [2.183, 8.341, 23.3], [1.555, 0.955, 15.117], [5.521, 4.403, 19.573], [0.434, 5.76, 22.199], [7.439, 4.384, 23.679], [9.178, 9.601, 21.724], [9.366, 4.343, 19.579], [0.067, 6.885, 17.267], [0.435, 7.19, 23.727], [9.548, 8.202, 12.071], [2.501, 7.128, 14.366], [3.452, 3.668, 14.509], [4.301, 1.954, 16.548], [7.378, 1.077, 16.31], [2.138, 9.264, 13.925], [8.215, 2.682, 15.241], [4.956, 4.254, 12.921], [7.049, 9.32, 15.8], [3.302, 10.453, 15.825], [3.61, 3.532, 18.735], [0.803, 6.594, 15.496], [2.078, 6.114, 18.05], [2.93, 8.449, 16.594], [8.633, 10.08, 12.202], [2.141, 9.401, 19.45], [10.263, 0.126, 13.348], [1.173, 3.147, 14.544]]}, "structure_after_r2SCAN": {"cell_angstrom": [10.5, 10.5, 29.0], "elements": "O O Si O Si O O O O O Si Si O O O O O O O Si O O Si O O O O O Si O O O O Si O Si O Si O O Si O O O Si O O O Si O Si Si Si Si Si O O O O O O O O O Si Si Si Si O Si O Si O O O Hf O O O O O O O Hf Hf O O O O O Hf Hf O O O O O O Hf Hf O O Hf O Hf O O Hf Hf O Hf Hf O O Hf O Hf O O Hf O O O O O O Hf O Hf O O Hf O O O Hf O Hf Hf O O Hf Hf O O Y O O O O Y Ca Ca Y O O O O Y Ca O Ca", "tags": "111011001000011111000100110010101011101010011011010000000011000001111111212212121112222111212211112111111221122112221222212122221122111211222112111111111111111111", "positions_angstrom": [[1.661, 3.678, 11.991], [10.316, 4.22, 9.428], [2.295, 0.433, 9.448], [2.556, 7.418, 8.724], [2.28, 2.261, 11.587], [5.646, 7.624, 17.129], [2.048, 0.667, 7.897], [3.734, 3.728, 5.963], [1.549, 9.569, 9.882], [0.396, 8.59, 7.679], [4.088, 7.032, 8.374], [5.14, 9.681, 6.844], [4.251, 5.845, 7.286], [3.946, 2.434, 11.438], [5.132, 0.252, 12.252], [9.01, 5.727, 11.192], [0.165, 7.332, 9.85], [0.93, 6.214, 12.039], [7.866, 5.01, 7.574], [4.957, 4.532, 6.648], [5.914, 10.472, 8.046], [8.137, 0.03, 9.534], [1.022, 4.642, 8.537], [4.654, 8.32, 7.584], [7.355, 3.964, 12.3], [6.522, 8.757, 10.242], [7.579, 8.41, 7.875], [7.849, 2.363, 8.314], [1.182, 0.019, 13.616], [9.134, 9.117, 5.802], [8.748, 2.047, 10.962], [1.551, 3.405, 7.625], [7.034, 4.372, 9.894], [1.189, 8.236, 9.027], [6.977, 9.143, 13.368], [10.114, 6.892, 11.296], [4.807, 8.195, 12.13], [7.139, 3.821, 8.394], [3.325, 5.646, 12.259], [9.204, 5.132, 5.431], [2.059, 5.177, 11.362], [6.347, 9.361, 5.769], [3.873, 10.435, 6.171], [2.227, 5.069, 9.74], [5.403, 9.388, 13.102], [7.524, 7.031, 5.688], [9.539, 3.189, 13.476], [1.691, 1.713, 10.202], [2.306, 0.413, 6.313], [3.874, 0.329, 9.89], [7.704, 5.474, 6.026], [7.001, 9.549, 8.869], [0.225, 5.644, 5.819], [2.143, 3.384, 6.083], [7.676, 8.526, 6.25], [5.615, 3.677, 7.865], [6.231, 4.824, 5.619], [2.024, 1.841, 5.58], [4.874, 6.784, 9.742], [2.018, 1.147, 12.703], [0.423, 7.21, 5.363], [0.58, 5.734, 7.413], [1.295, 9.807, 5.648], [1.266, 4.502, 5.254], [0.193, 8.676, 6.088], [5.652, 7.519, 10.932], [7.559, 5.151, 11.19], [7.764, 1.618, 9.748], [6.504, 6.317, 11.614], [8.424, 2.689, 12.451], [6.225, 1.616, 10.315], [4.82, 1.121, 10.944], [8.898, 6.581, 21.771], [8.493, 2.371, 18.639], [7.148, 9.334, 23.544], [5.401, 8.045, 23.165], [1.925, 0.575, 17.875], [1.902, 4.061, 21.581], [5.302, -0.204, 17.9], [3.652, 1.651, 23.603], [3.688, 5.747, 15.607], [7.165, -0.1, 19.913], [0.446, 3.049, 19.0], [8.904, 2.802, 23.169], [0.15, 0.217, 22.07], [5.406, 4.053, 21.584], [0.154, 1.651, 23.598], [3.804, 0.012, 19.97], [-0.008, 0.032, 19.914], [10.032, 2.33, 16.306], [8.899, 8.046, 23.163], [7.111, 6.482, 17.883], [3.645, 9.335, 23.539], [7.149, 6.893, 23.591], [8.904, -0.116, 17.849], [-0.092, 8.032, 18.593], [3.674, 5.317, 20.002], [7.142, 5.04, 19.754], [7.15, 5.462, 22.065], [7.092, 1.0, 18.16], [3.823, 7.881, 19.131], [6.111, 3.713, 15.039], [5.361, 9.023, 19.465], [5.674, 2.292, 18.9], [9.009, 9.192, 19.448], [3.647, 6.895, 23.591], [3.65, 4.09, 23.537], [1.856, 4.523, 19.389], [-0.05, 1.365, 17.944], [0.146, 9.336, 23.535], [3.648, 5.464, 22.065], [4.402, 3.724, 15.914], [5.402, 5.082, 17.679], [7.154, 1.649, 23.606], [3.65, 0.217, 22.077], [0.152, 4.092, 23.532], [3.705, 6.827, 17.311], [5.404, 9.304, 21.586], [1.901, 6.584, 21.767], [5.404, 2.799, 23.171], [1.903, 1.331, 21.783], [4.778, 9.4, 14.57], [5.4, 6.578, 21.774], [7.221, 7.879, 19.318], [1.897, 9.307, 21.581], [8.902, 4.056, 21.581], [1.903, 2.803, 23.167], [5.403, 1.328, 21.79], [3.786, 1.33, 18.389], [7.64, 1.511, 13.224], [8.901, 1.332, 21.785], [7.152, 0.214, 22.078], [0.087, 5.371, 19.999], [8.4, 7.435, 16.68], [8.958, 5.204, 17.756], [1.899, 8.047, 23.16], [1.386, 0.735, 15.064], [5.235, 4.147, 19.443], [0.149, 5.466, 22.059], [7.154, 4.09, 23.539], [8.894, 9.307, 21.584], [9.089, 4.088, 19.43], [-0.202, 6.636, 17.102], [0.15, 6.896, 23.587], [9.494, 8.138, 12.03], [2.269, 6.946, 14.16], [3.333, 3.426, 14.369], [4.066, 1.743, 16.459], [7.134, 0.912, 16.201], [2.008, 9.132, 13.751], [8.051, 2.52, 15.197], [4.912, 4.16, 12.897], [6.876, 9.124, 15.729], [3.136, 10.226, 15.724], [3.33, 3.261, 18.653], [0.569, 6.421, 15.346], [1.8, 5.84, 17.899], [2.693, 8.231, 16.463], [8.516, 9.984, 12.116], [1.875, 9.13, 19.303], [10.168, 0.089, 13.185], [1.046, 2.931, 14.49]]}, "run_times": ["melt and quench of 2 cells with the learned potential PET-MAD, 64 runs (162 atoms): 2,284 to 5,014 s each on 4 vCPUs (AMD EPYC, Intel Xeon).", "r²SCAN relaxation, 128 runs (162 atoms): 101 to 951 s each on 16 vCPUs (AMD EPYC, Intel Xeon).", "HSE06 single point, 4 runs (162 atoms): 421 to 576 s each on 16 vCPUs (AMD EPYC)."]}